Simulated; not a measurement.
{"formula": "Rb4La3AcSe8", "space_group": "R-3m", "property": "relaxed structure and formation energy", "method": {"name": "r²SCAN+rVV10", "program": "dft", "known_error": "On compounds with a large volume per atom in our tests, it missed measured formation enthalpies by 0.06 eV per atom and volumes by 1.7% on average."}, "notes": ["A learned potential took the relaxation's first steps, and DFT finished it. No distortion of lower symmetry was looked for, except any that an order of spins or orbitals brings, so the crystal may be unstable against one.", "The values with spin–orbit coupling rest on a further run, with no atom moved. All the others leave it out.", "The hull is built from a list of measured and predicted phases of these elements, in the same method. Most of those were relaxed by a learned potential and then loosely by DFT, which in a few left the potential's cell as it was.", "A label such as Rb1 counts that element's sites, in the structure's order.", "The formation energy is relative to bcc Rb, double hcp La, fcc Ac and trigonal Se.", "Our list of phases has no other structure of this formula, so none was compared.", "Actinium has no stable isotope, so this crystal is radioactive.", "The gap in r²SCAN+rVV10 is typically 20 to 30% too narrow, by our tests.", "With spin–orbit coupling a gap in r²SCAN+rVV10 is usually too narrow, so it needn't be nearer the real one than the gap without."], "caution": "Some of these results are doubtful; see the notes after them.", "values": {"formation_energy_eV_per_atom": -2.086, "energy_above_hull_meV_per_atom": 2, "cohesive_energy_eV_per_atom": 4.68, "band_gap_eV": 2.62, "density_g_per_cm3": 4.91, "volume_Å3_per_atom": 34.21, "magnetic_order": "none", "formation_energy_with_spin_orbit_eV_per_atom": -2.086, "band_gap_with_spin_orbit_eV": 2.48, "dimensions_of_bonding": 3, "is_polar": false, "nearest_neighbours_Å": {"La–Se": 3.04, "Ac–Se": 3.1, "Rb–Se": 3.43}, "neighbours": {"Rb1": "6 Se at 3.43 Å [RbSe₆ octahedron, angles 80 to 100°]", "Rb2": "6 Se (2 at 3.48 and 4 at 3.49 Å) [RbSe₆ octahedron, angles 80 to 100°]", "La": "6 Se at 3.04 Å [LaSe₆ octahedron, angles 85 to 95°]", "Ac": "6 Se at 3.10 Å [AcSe₆ octahedron, angles 85 to 95°]", "Se1": "3 La at 3.04 Å and 3 Rb at 3.48 Å", "Se2": "2 La at 3.04 Å, 1 Ac at 3.10 Å and 3 Rb (1 at 3.43 and 2 at 3.49 Å)"}, "lowest_mixture_of_other_formulas": [{"formula": "RbLaSe2", "space_group": "R-3m", "share_of_atoms": 0.75, "formation_energy_eV_per_atom": -2.088, "structure_is_from": "the Materials Project"}, {"formula": "RbAcSe2", "space_group": "R-3m", "share_of_atoms": 0.25, "formation_energy_eV_per_atom": -2.092, "structure_is_by_analogy": true}], "energy_above_that_mixture_meV_per_atom": 2}, "structure": {"cell": {"a": 8.952, "c": 23.664}, "sites": [["Rb", "3a", 0, 0, 0], ["Rb", "9e", 0.5, 0, 0], ["La", "9d", 0.5, 0, 0.5], ["Ac", "3b", 0, 0, 0.5], ["Se", "6c", 0, 0, 0.2346], ["Se", "18h", 0.1633, 0.8367, 0.0976]], "relaxed_in": "r²SCAN+rVV10", "before_relaxation": {"source": "a calculated one from the Alexandria database", "space_group": "R-3m", "cell": {"a": 9.017, "c": 24.007}, "sites": [["Rb", "3a", 0, 0, 0], ["Rb", "9e", 0.5, 0, 0], ["La", "9d", 0.5, 0, 0.5], ["Ac", "3b", 0, 0, 0.5], ["Se", "6c", 0, 0, 0.2334], ["Se", "18h", 0.1633, 0.8367, 0.0987]]}}, "notes_on_the_results": {"notes": ["Through its 6 Se, La shares edges with 4 La and 2 Ac. Through its 6 Se, Ac shares edges with 6 La. That count leaves out Rb.", "No moments survive from a start with parallel spins.", "Whether the band gap is direct is left open, since the calculated cell is nearly 4 copies of a smaller one, whose bands it folds together."]}, "run_times": {"relaxation_and_ground_state": ["The learned potential PET-MAD, first guess at the structure, which DFT may not use (16 atoms): 10 s on 4 vCPUs (AMD EPYC).", "r²SCAN+rVV10 single point, 2 runs (16 atoms, 16 k-points): 60 s and 2.1 min (spin-polarised) on 4 vCPUs (Intel Xeon).", "r²SCAN+rVV10 single point (16 atoms, 108 k-points): 22 s on 16 vCPUs (Intel Xeon).", "r²SCAN+rVV10 relaxation (16 atoms, 16 k-points, 5 steps): 3.3 min on 4 vCPUs (Intel Xeon).", "r²SCAN+rVV10 single point with band energies (16 atoms, 16 k-points, bands at 28 k-points): 12 s on 16 vCPUs (AMD EPYC).", "r²SCAN+rVV10 single point with band energies (16 atoms, 16 k-points, bands at 3 k-points): 65 s on 4 vCPUs (Intel Xeon).", "r²SCAN+rVV10+SOC single point with band energies, 2 runs (16 atoms, 16 k-points): 56 s (bands at 8 k-points) and 6.2 min (with a search for the band edges over many further k-points) on 16 vCPUs (AMD EPYC).", "Together these used 2.5 vCPU-hours."]}}